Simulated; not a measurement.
{"material": "amorphous Ta₀.₉Ca₀.₁O₂.₃₅ on SiGe₃", "family": "amorphous insulators on silicon, germanium and other cubic channels", "design": {"channel": "SiGe3", "host": "Ta", "guest": "Ca", "share": 0.1, "nitrogen": 0}, "what": "one periodic stack of amorphous Ta₀.₉Ca₀.₁O₂.₃₅ and SiGe₃(001), with two interfaces", "formula": "Ca4Ta32Ge64O100Si24", "method": "A stack is periodic, with two abrupt interfaces on SiGe₃(001), and has no native oxide, interlayer, hydrogen or fixed charge. The insulator has just enough extra anions to take the electrons of the faces' cut bonds. The channel is an unstrained, ordered cell of eight atoms, and not a random alloy. The insulator was melted and quenched between the faces by the learned potential PET-MAD, with every mass set to 25 u, under restraints that keep the channel whole, its back bonds free of anions, the anions apart and the film unpolarised. Then r²SCAN relaxed it for up to about eight steps at one k-point, with the channel's inner planes held, and lined up the two sides by the potentials at their atoms. The insulator's edges are medians over 6 cells of the glass alone, which PET-MAD quenched and r²SCAN relaxed. They are from PBE0 with 1/ε∞ of exact exchange, in one snapshot of PET-MAD's zero-point and 300 K vibrations. The channel's edges are HSE06's at r²SCAN's lattice, with the valence edge raised as spin–orbit coupling raises r²SCAN's. The code is our DFT code, but for the channel's lattice and spin–orbit shift and the glass's ε∞, which are VASP's.", "check_against_measurements": {"summary": "This method failed its check, against internal photoemission from one group on 12 channels and photoemission from seven groups on silicon. Between channels, a change in the insulator's conduction edge over the channel's valence edge was 0.68 eV off (root mean square), where 0.5 was allowed and predicting no change gives 0.70. A change of insulator was 0.69 eV off for electrons, against 0.64, and 0.87 for holes, against 0.92. Without silica, both were about twice as far off as predicting no change. Against internal photoemission, the conduction edges of insulators other than silica lay 0.5 eV too low on silicon, on average, and 0.5 eV too high on germanium. Barriers for holes were 0.7 eV too high on average, and Al₂O₃'s and HfO₂'s on silicon 0.9 to 2.3 eV too high. Nine of the alloy channels weren't compared, SiGe among them. The channel's gap, which the barrier for electrons subtracts, is unchecked, as are the density, the permittivity and the bonds.", "properties": {}}, "caveats": ["The potential feels no long-range field, and it sets where the ions near the interface end up, and so the interface's dipole. Melting eight pairs again in r²SCAN moved their mean barriers by up to 0.7 eV, and the standard errors leave that out.", "A stack has a gap if r²SCAN gives it over 0.3 eV at its one k-point. The others are averaged in, and the mean is unsound if they are the majority.", "By our own rule, a cell is partly crystallised if its cations' strongest Bragg peak is over half a perfect crystal's. Glassy ones have 0.15 to 0.4 of it, and some lie between.", "The hybrid's gaps of these glasses can miss those of real films by about 2 eV either way. Silica's is 9.9 eV against a measured 8.9 (Afanas'ev and Stesmans, 2000)."], "this_stack": {"electron_barrier_ev": 1.095, "hole_barrier_ev": 3.814, "r2scan_gap_at_one_k_point_ev": 1.155}, "mean_of_all_stacks": {"electron_barrier_ev": 1.217, "hole_barrier_ev": 3.693, "percent_with_a_gap": 100.0}, "partly_crystallised": false, "strongest_bragg_peak_of_the_cations": 0.275, "mean_atom_of_the_channel_faces": {"bonds_to_insulator_anions": 2.062, "bonds_to_insulator_cations": 0.0, "bonds_along_the_face": 0.0, "share_with_under_four_bonds": 0.0}, "largest_force_left_ev_angstrom": 0.102, "quench_ps": 13.8, "structure_from_learned_potential": {"lattice_angstrom": [[11.229, 0.0, 0.0], [0.0, 11.229, 0.0], [0.0, 0.0, 33.067]], "sites_fractional": [["Ge", 0.9912, 0.0001, 0.4322], ["Ge", 0.3018, 0.2854, 0.4251], ["Ge", 0.0144, 0.5194, 0.4166], ["Ge", 0.2271, 0.7211, 0.4172], ["Ge", 0.5173, 0.0128, 0.4188], ["Ge", 0.7188, 0.2336, 0.43], ["Ge", 0.5025, 0.496, 0.4129], ["Ge", 0.7171, 0.6946, 0.4297], ["Ge", 0.378, 0.1281, 0.3791], ["Ge", 0.3686, 0.619, 0.3747], ["Ge", 0.8656, 0.1236, 0.3869], ["Ge", 0.8654, 0.6238, 0.3785], ["Si", 0.1353, 0.3717, 0.3837], ["Si", 0.1235, 0.8841, 0.3846], ["Si", 0.6343, 0.3679, 0.3783], ["Si", 0.6335, 0.8627, 0.3857], ["Si", 0.2471, 0.0007, 0.341], ["Si", 0.2438, 0.492, 0.3377], ["Si", 0.75, 0.9935, 0.3426], ["Si", 0.749, 0.4958, 0.3379], ["Ge", 0.0002, 0.2471, 0.3435], ["Ge", 0.9992, 0.7576, 0.341], ["Ge", 0.5035, 0.2519, 0.3377], ["Ge", 0.5029, 0.7536, 0.3402], ["Ge", 0.1264, 0.1236, 0.2971], ["Ge", 0.3736, 0.3764, 0.2971], ["Ge", 0.1264, 0.6236, 0.2971], ["Ge", 0.3736, 0.8764, 0.2971], ["Ge", 0.6264, 0.1236, 0.2971], ["Ge", 0.8736, 0.3764, 0.2971], ["Ge", 0.6264, 0.6236, 0.2971], ["Ge", 0.8736, 0.8764, 0.2971], ["Ge", 0.0014, 0.9986, 0.2537], ["Ge", 0.2486, 0.2514, 0.2537], ["Ge", 0.0014, 0.4986, 0.2537], ["Ge", 0.2486, 0.7514, 0.2537], ["Ge", 0.5014, 0.9986, 0.2537], ["Ge", 0.7486, 0.2514, 0.2537], ["Ge", 0.5014, 0.4986, 0.2537], ["Ge", 0.7486, 0.7514, 0.2537], ["Ge", 0.3736, 0.1236, 0.2113], ["Ge", 0.3736, 0.6236, 0.2113], ["Ge", 0.8736, 0.1236, 0.2113], ["Ge", 0.8736, 0.6236, 0.2113], ["Si", 0.1264, 0.3764, 0.2113], ["Si", 0.1264, 0.8764, 0.2113], ["Si", 0.6264, 0.3764, 0.2113], ["Si", 0.6264, 0.8764, 0.2113], ["Si", 0.2486, 0.9986, 0.1698], ["Si", 0.2486, 0.4986, 0.1698], ["Si", 0.7486, 0.9986, 0.1698], ["Si", 0.7486, 0.4986, 0.1698], ["Ge", 0.0014, 0.2514, 0.1698], ["Ge", 0.0014, 0.7514, 0.1698], ["Ge", 0.5014, 0.2514, 0.1698], ["Ge", 0.5014, 0.7514, 0.1698], ["Ge", 0.1264, 0.1236, 0.1273], ["Ge", 0.3736, 0.3764, 0.1273], ["Ge", 0.1264, 0.6236, 0.1273], ["Ge", 0.3736, 0.8764, 0.1273], ["Ge", 0.6264, 0.1236, 0.1273], ["Ge", 0.8736, 0.3764, 0.1273], ["Ge", 0.6264, 0.6236, 0.1273], ["Ge", 0.8736, 0.8764, 0.1273], ["Ge", 0.0026, 0.0041, 0.0837], ["Ge", 0.2529, 0.2498, 0.0857], ["Ge", 0.0052, 0.4964, 0.083], ["Ge", 0.2558, 0.7517, 0.0824], ["Ge", 0.5038, 0.9968, 0.0821], ["Ge", 0.7532, 0.2544, 0.0809], ["Ge", 0.5056, 0.5005, 0.0822], ["Ge", 0.7506, 0.7469, 0.0857], ["Ge", 0.3703, 0.1245, 0.0423], ["Ge", 0.3835, 0.6276, 0.0376], ["Ge", 0.8855, 0.1313, 0.0369], ["Ge", 0.8574, 0.607, 0.0436], ["Si", 0.1518, 0.3843, 0.0426], ["Si", 0.1364, 0.8869, 0.0435], ["Si", 0.6439, 0.3956, 0.0385], ["Si", 0.6453, 0.8797, 0.042], ["Si", 0.2271, 0.0311, 0.9986], ["Si", 0.2904, 0.4814, 0.9947], ["Si", 0.8029, 0.9604, 0.0013], ["Si", 0.7315, 0.5201, 0.9789], ["Ge", 0.0414, 0.2557, 0.9984], ["Ge", 0.993, 0.7529, 0.0152], ["Ge", 0.5111, 0.2531, 0.0064], ["Ge", 0.5381, 0.7417, 0.9977], ["O", 0.8205, 0.0546, 0.7136], ["Ta", 0.9923, 0.0214, 0.5883], ["O", 0.2142, 0.6588, 0.8248], ["Ta", 0.0742, 0.433, 0.7364], ["O", 0.5059, 0.744, 0.862], ["O", 0.1309, 0.5935, 0.5953], ["O", 0.7899, 0.6941, 0.478], ["Ta", 0.0062, 0.3341, 0.818], ["Ta", 0.5281, 0.5846, 0.7665], ["Ta", 0.2762, 0.2417, 0.865], ["O", 0.2471, 0.8101, 0.7451], ["O", 0.8621, 0.5232, 0.9574], ["O", 0.1152, 0.2021, 0.667], ["Ta", 0.2811, 0.222, 0.6897], ["O", 0.1355, 0.9296, 0.8241], ["Ta", 0.599, 0.7101, 0.9066], ["Ta", 0.3337, 0.9474, 0.728], ["O", 0.2408, 0.7666, 0.5333], ["O", 0.3411, 0.3659, 0.8936], ["O", 0.5339, 0.3885, 0.5722], ["O", 0.41, 0.2286, 0.7319], ["Ta", 0.8159, 0.9115, 0.8511], ["O", 0.6612, 0.8765, 0.814], ["O", 0.6208, 0.7242, 0.7443], ["Ta", 0.064, 0.01, 0.7849], ["Ta", 0.6883, 0.3827, 0.692], ["O", 0.0337, 0.3529, 0.9554], ["O", 0.8377, 0.2616, 0.8337], ["O", 0.5762, 0.3295, 0.874], ["O", 0.2629, 0.0054, 0.5138], ["O", 0.1237, 0.0934, 0.567], ["O", 0.1355, 0.2965, 0.5324], ["O", 0.7608, 0.8564, 0.5701], ["O", 0.055, 0.0985, 0.4705], ["Ta", 0.2498, 0.661, 0.771], ["O", 0.4408, 0.5951, 0.6235], ["O", 0.2724, 0.81, 0.8974], ["O", 0.4062, 0.4101, 0.9774], ["O", 0.9037, 0.8635, 0.9914], ["O", 0.6508, 0.4321, 0.9497], ["O", 0.6455, 0.2915, 0.7381], ["O", 0.6784, 0.5733, 0.8003], ["O", 0.914, 0.4756, 0.8362], ["Ca", 0.2874, 0.6, 0.89], ["O", 0.3654, 0.232, 0.817], ["O", 0.5064, 0.2357, 0.95], ["Ta", 0.5019, 0.8626, 0.815], ["Ta", 0.3508, 0.8688, 0.4988], ["O", 0.5972, 0.5943, 0.4414], ["Ta", 0.7038, 0.6699, 0.6992], ["O", 0.686, 0.906, 0.501], ["O", 0.2956, 0.7883, 0.6191], ["O", 0.529, 0.8808, 0.607], ["O", 0.7185, 0.0504, 0.8662], ["O", 0.5166, 0.0068, 0.9218], ["Ca", 0.6856, 0.2908, 0.5389], ["O", 0.0587, 0.8597, 0.5899], ["O", 0.2031, 0.3346, 0.7254], ["O", 0.4231, 0.9609, 0.8512], ["O", 0.0578, 0.519, 0.5244], ["O", 0.2959, 0.9694, 0.9614], ["Ta", 0.3576, 0.9469, 0.9072], ["Ta", 0.9778, 0.2818, 0.6482], ["Ta", 0.4969, 0.267, 0.7781], ["O", 0.7147, 0.5854, 0.8863], ["O", 0.2939, 0.4253, 0.5814], ["O", 0.9178, 0.898, 0.4635], ["O", 0.4797, 0.5592, 0.9106], ["O", 0.6574, 0.649, 0.971], ["O", 0.6171, 0.1814, 0.8075], ["O", 0.3623, 0.5531, 0.7492], ["O", 0.0234, 0.9136, 0.7372], ["O", 0.0208, 0.3769, 0.6038], ["O", 0.7307, 0.2158, 0.9177], ["O", 0.4783, 0.844, 0.532], ["Ta", 0.9099, 0.9315, 0.697], ["O", 0.3147, 0.7516, 0.4596], ["O", 0.5851, 0.5232, 0.7167], ["Ta", 0.1664, 0.1443, 0.5089], ["O", 0.7546, 0.9893, 0.9561], ["O", 0.1295, 0.4203, 0.7961], ["O", 0.3512, 0.3084, 0.6497], ["O", 0.1139, 0.597, 0.7427], ["O", 0.4184, 0.8367, 0.6884], ["Ca", 0.0813, 0.7824, 0.8668], ["O", 0.9162, 0.9937, 0.5393], ["Ta", 0.7016, 0.2146, 0.86], ["O", 0.5772, 0.3799, 0.652], ["Ta", 0.0342, 0.5263, 0.9461], ["O", 0.9227, 0.481, 0.4578], ["O", 0.9368, 0.3597, 0.7612], ["O", 0.1137, 0.6279, 0.4373], ["O", 0.8931, 0.987, 0.8038], ["O", 0.2722, 0.2171, 0.4721], ["O", 0.0514, 0.6738, 0.9733], ["Ta", 0.6171, 0.9307, 0.556], ["O", 0.8044, 0.4721, 0.5377], ["O", 0.4959, 0.7882, 0.947], ["O", 0.7893, 0.5249, 0.6912], ["O", 0.7125, 0.8204, 0.8932], ["O", 0.116, 0.2824, 0.8613], ["O", 0.9424, 0.917, 0.8836], ["Ta", 0.1317, 0.4353, 0.5664], ["O", 0.5066, 0.4251, 0.7909], ["Ta", 0.1751, 0.7476, 0.5833], ["Ta", 0.8406, 0.8526, 0.5144], ["O", 0.2144, 0.5208, 0.9552], ["O", 0.9199, 0.164, 0.6102], ["O", 0.0639, 0.5784, 0.8952], ["O", 0.2808, 0.0981, 0.8926], ["O", 0.8194, 0.2915, 0.6725], ["O", 0.4337, 0.9576, 0.4592], ["O", 0.6213, 0.1248, 0.0009], ["O", 0.6172, 0.707, 0.655], ["O", 0.4542, 0.9588, 0.7662], ["O", 0.6285, 0.0902, 0.5576], ["Ta", 0.8986, 0.5641, 0.5081], ["O", 0.6097, 0.1215, 0.4404], ["O", 0.7472, 0.2878, 0.4764], ["O", 0.4329, 0.7186, 0.7895], ["O", 0.8728, 0.7397, 0.8339], ["O", 0.8272, 0.7837, 0.6953], ["O", 0.974, 0.9698, 0.6479], ["Ta", 0.7977, 0.593, 0.8384], ["O", 0.9305, 0.718, 0.5337], ["O", 0.1374, 0.1341, 0.9822], ["O", 0.0159, 0.4187, 0.6837], ["O", 0.4071, 0.3958, 0.441], ["O", 0.0333, 0.1757, 0.7943], ["Ca", 0.804, 0.1724, 0.7668], ["Ta", 0.4573, 0.7682, 0.6387], ["Ta", 0.5081, 0.3979, 0.9223], ["O", 0.325, 0.0588, 0.6831], ["Ta", 0.4407, 0.4289, 0.6132], ["Ta", 0.6345, 0.1009, 0.9447], ["O", 0.2124, 0.0443, 0.7523]]}, "structure_after_r2scan": {"lattice_angstrom": [[11.229, 0.0, 0.0], [0.0, 11.229, 0.0], [0.0, 0.0, 33.067]], "sites_fractional": [["Ge", 0.9848, 0.9961, 0.43], ["Ge", 0.2964, 0.2897, 0.425], ["Ge", 0.0121, 0.5218, 0.4161], ["Ge", 0.2232, 0.7216, 0.4174], ["Ge", 0.5152, 0.0164, 0.4195], ["Ge", 0.7174, 0.2346, 0.4292], ["Ge", 0.4974, 0.4965, 0.4128], ["Ge", 0.7101, 0.6947, 0.4275], ["Ge", 0.3748, 0.1296, 0.3804], ["Ge", 0.3647, 0.6203, 0.375], ["Ge", 0.8632, 0.124, 0.3865], ["Ge", 0.8629, 0.6238, 0.3781], ["Si", 0.1332, 0.3748, 0.3838], ["Si", 0.1219, 0.8837, 0.3849], ["Si", 0.631, 0.3696, 0.379], ["Si", 0.628, 0.8652, 0.3862], ["Si", 0.2464, 0.0012, 0.3408], ["Si", 0.2433, 0.4923, 0.3371], ["Si", 0.7484, 0.993, 0.3421], ["Si", 0.7474, 0.4947, 0.3376], ["Ge", 0.0, 0.2473, 0.343], ["Ge", 0.9984, 0.7572, 0.3406], ["Ge", 0.5021, 0.2514, 0.3379], ["Ge", 0.5015, 0.7531, 0.3399], ["Ge", 0.1264, 0.1236, 0.2971], ["Ge", 0.3736, 0.3764, 0.2971], ["Ge", 0.1264, 0.6236, 0.2971], ["Ge", 0.3736, 0.8764, 0.2971], ["Ge", 0.6264, 0.1236, 0.2971], ["Ge", 0.8736, 0.3764, 0.2971], ["Ge", 0.6264, 0.6236, 0.2971], ["Ge", 0.8736, 0.8764, 0.2971], ["Ge", 0.0014, 0.9986, 0.2537], ["Ge", 0.2486, 0.2514, 0.2537], ["Ge", 0.0014, 0.4986, 0.2537], ["Ge", 0.2486, 0.7514, 0.2537], ["Ge", 0.5014, 0.9986, 0.2537], ["Ge", 0.7486, 0.2514, 0.2537], ["Ge", 0.5014, 0.4986, 0.2537], ["Ge", 0.7486, 0.7514, 0.2537], ["Ge", 0.3736, 0.1236, 0.2113], ["Ge", 0.3736, 0.6236, 0.2113], ["Ge", 0.8736, 0.1236, 0.2113], ["Ge", 0.8736, 0.6236, 0.2113], ["Si", 0.1264, 0.3764, 0.2113], ["Si", 0.1264, 0.8764, 0.2113], ["Si", 0.6264, 0.3764, 0.2113], ["Si", 0.6264, 0.8764, 0.2113], ["Si", 0.2486, 0.9986, 0.1698], ["Si", 0.2486, 0.4986, 0.1698], ["Si", 0.7486, 0.9986, 0.1698], ["Si", 0.7486, 0.4986, 0.1698], ["Ge", 0.0014, 0.2514, 0.1698], ["Ge", 0.0014, 0.7514, 0.1698], ["Ge", 0.5014, 0.2514, 0.1698], ["Ge", 0.5014, 0.7514, 0.1698], ["Ge", 0.1264, 0.1236, 0.1273], ["Ge", 0.3736, 0.3764, 0.1273], ["Ge", 0.1264, 0.6236, 0.1273], ["Ge", 0.3736, 0.8764, 0.1273], ["Ge", 0.6264, 0.1236, 0.1273], ["Ge", 0.8736, 0.3764, 0.1273], ["Ge", 0.6264, 0.6236, 0.1273], ["Ge", 0.8736, 0.8764, 0.1273], ["Ge", 0.0005, 0.0035, 0.0836], ["Ge", 0.2514, 0.2495, 0.0864], ["Ge", 0.0019, 0.4991, 0.0835], ["Ge", 0.2538, 0.7519, 0.083], ["Ge", 0.5022, 0.9961, 0.083], ["Ge", 0.751, 0.254, 0.0809], ["Ge", 0.5033, 0.5, 0.0823], ["Ge", 0.7511, 0.7454, 0.0861], ["Ge", 0.3625, 0.1177, 0.043], ["Ge", 0.3764, 0.6243, 0.0377], ["Ge", 0.8779, 0.1281, 0.0366], ["Ge", 0.8522, 0.6042, 0.0424], ["Si", 0.1447, 0.3816, 0.0438], ["Si", 0.13, 0.8807, 0.043], ["Si", 0.6358, 0.3898, 0.0374], ["Si", 0.6396, 0.8754, 0.0428], ["Si", 0.2177, 0.0264, 0.9999], ["Si", 0.277, 0.4792, 0.9958], ["Si", 0.7917, 0.959, 0.0018], ["Si", 0.7167, 0.5089, 0.9796], ["Ge", 0.035, 0.2515, 0.0009], ["Ge", 0.984, 0.7511, 0.0144], ["Ge", 0.5041, 0.2417, 0.008], ["Ge", 0.5326, 0.7352, 0.9999], ["O", 0.7682, 0.0397, 0.7142], ["Ta", 0.9679, 0.0224, 0.5858], ["O", 0.1897, 0.6486, 0.8251], ["Ta", 0.0486, 0.4219, 0.7355], ["O", 0.479, 0.7426, 0.8642], ["O", 0.1201, 0.5992, 0.5908], ["O", 0.7812, 0.6945, 0.477], ["Ta", 0.9806, 0.3238, 0.8176], ["Ta", 0.5008, 0.5757, 0.765], ["Ta", 0.251, 0.2391, 0.8644], ["O", 0.2193, 0.7977, 0.7439], ["O", 0.845, 0.5113, 0.9562], ["O", 0.0923, 0.2007, 0.6622], ["Ta", 0.2577, 0.2149, 0.6872], ["O", 0.101, 0.9065, 0.8201], ["Ta", 0.576, 0.701, 0.9077], ["Ta", 0.3042, 0.936, 0.7264], ["O", 0.2035, 0.7903, 0.5272], ["O", 0.3188, 0.359, 0.894], ["O", 0.5161, 0.3868, 0.5702], ["O", 0.3842, 0.2191, 0.7306], ["Ta", 0.7895, 0.9012, 0.8503], ["O", 0.632, 0.8656, 0.8134], ["O", 0.5867, 0.7159, 0.7421], ["Ta", 0.0334, 0.9982, 0.7829], ["Ta", 0.6658, 0.3728, 0.6905], ["O", 0.0228, 0.3491, 0.958], ["O", 0.8111, 0.2514, 0.8326], ["O", 0.5508, 0.3162, 0.8748], ["O", 0.2632, 0.0197, 0.514], ["O", 0.1052, 0.0857, 0.5662], ["O", 0.1095, 0.2923, 0.5342], ["O", 0.7506, 0.8576, 0.5688], ["O", 0.0493, 0.0907, 0.4694], ["Ta", 0.2223, 0.6505, 0.7711], ["O", 0.4157, 0.5894, 0.6212], ["O", 0.249, 0.809, 0.8975], ["O", 0.3895, 0.4061, 0.9767], ["O", 0.8952, 0.8652, 0.9921], ["O", 0.6323, 0.4255, 0.9488], ["O", 0.6198, 0.2845, 0.7372], ["O", 0.6505, 0.5675, 0.7992], ["O", 0.8885, 0.466, 0.8346], ["Ca", 0.268, 0.5967, 0.8911], ["O", 0.3395, 0.2291, 0.8162], ["O", 0.4917, 0.227, 0.9514], ["Ta", 0.4731, 0.8524, 0.8149], ["Ta", 0.3403, 0.8751, 0.4979], ["O", 0.5914, 0.5961, 0.4412], ["Ta", 0.6745, 0.6602, 0.6976], ["O", 0.6689, 0.898, 0.5002], ["O", 0.2803, 0.7911, 0.6092], ["O", 0.5189, 0.8775, 0.6075], ["O", 0.6904, 0.0394, 0.8654], ["O", 0.4957, 0.9991, 0.9206], ["Ca", 0.6747, 0.2916, 0.5364], ["O", 0.0325, 0.8623, 0.5949], ["O", 0.1759, 0.3213, 0.7239], ["O", 0.3963, 0.9581, 0.849], ["O", 0.0476, 0.5197, 0.522], ["O", 0.2819, 0.9673, 0.9609], ["Ta", 0.3352, 0.9464, 0.9061], ["Ta", 0.9546, 0.2809, 0.6443], ["Ta", 0.4701, 0.259, 0.777], ["O", 0.6914, 0.5773, 0.8853], ["O", 0.2734, 0.4176, 0.5805], ["O", 0.9035, 0.8974, 0.4612], ["O", 0.4602, 0.5521, 0.9107], ["O", 0.6442, 0.6395, 0.9718], ["O", 0.5889, 0.1723, 0.8064], ["O", 0.3349, 0.545, 0.748], ["O", 0.9891, 0.9213, 0.7319], ["O", 0.9982, 0.3897, 0.604], ["O", 0.7114, 0.2046, 0.9164], ["O", 0.4589, 0.841, 0.5338], ["Ta", 0.8667, 0.9296, 0.6942], ["O", 0.3143, 0.7539, 0.4594], ["O", 0.5599, 0.5116, 0.7161], ["Ta", 0.1542, 0.1458, 0.508], ["O", 0.7389, 0.9809, 0.9563], ["O", 0.1052, 0.4071, 0.7951], ["O", 0.3322, 0.3023, 0.6485], ["O", 0.0861, 0.5863, 0.7432], ["O", 0.3847, 0.8268, 0.6844], ["Ca", 0.0558, 0.7727, 0.8683], ["O", 0.901, 0.9944, 0.5356], ["Ta", 0.6751, 0.2047, 0.8592], ["O", 0.5563, 0.3738, 0.6501], ["Ta", 0.0173, 0.5208, 0.9462], ["O", 0.9155, 0.4831, 0.4566], ["O", 0.9125, 0.3465, 0.7604], ["O", 0.1076, 0.6318, 0.4383], ["O", 0.8631, 0.976, 0.8019], ["O", 0.254, 0.2312, 0.4728], ["O", 0.0282, 0.6737, 0.9695], ["Ta", 0.604, 0.9271, 0.5552], ["O", 0.7932, 0.4751, 0.5361], ["O", 0.4843, 0.7799, 0.9497], ["O", 0.7632, 0.5153, 0.6908], ["O", 0.6906, 0.8098, 0.8925], ["O", 0.0891, 0.2763, 0.8613], ["O", 0.9167, 0.9119, 0.8821], ["Ta", 0.1123, 0.4356, 0.5652], ["O", 0.4805, 0.4168, 0.7903], ["Ta", 0.1471, 0.7561, 0.5776], ["Ta", 0.8279, 0.8504, 0.5115], ["O", 0.1982, 0.5221, 0.9572], ["O", 0.8988, 0.1742, 0.6031], ["O", 0.0482, 0.5664, 0.8946], ["O", 0.2566, 0.0951, 0.8917], ["O", 0.7973, 0.2817, 0.6707], ["O", 0.4311, 0.9635, 0.4608], ["O", 0.6105, 0.1151, 0.0005], ["O", 0.5888, 0.6965, 0.6535], ["O", 0.4256, 0.9426, 0.7642], ["O", 0.6145, 0.0861, 0.5568], ["Ta", 0.8875, 0.5656, 0.506], ["O", 0.6052, 0.1266, 0.4413], ["O", 0.7492, 0.2853, 0.4764], ["O", 0.4053, 0.7054, 0.7913], ["O", 0.8458, 0.7302, 0.8335], ["O", 0.7974, 0.7749, 0.6944], ["O", 0.9208, 0.9841, 0.6454], ["Ta", 0.7713, 0.5829, 0.8372], ["O", 0.9253, 0.7214, 0.5321], ["O", 0.1297, 0.1306, 0.9837], ["O", 0.99, 0.4124, 0.6833], ["O", 0.4041, 0.3966, 0.4419], ["O", 0.0079, 0.1628, 0.7948], ["Ca", 0.7732, 0.1631, 0.7659], ["Ta", 0.4321, 0.7645, 0.6347], ["Ta", 0.4871, 0.3897, 0.924], ["O", 0.294, 0.0506, 0.6818], ["Ta", 0.4207, 0.4239, 0.6109], ["Ta", 0.6178, 0.0897, 0.9441], ["O", 0.1865, 0.0315, 0.7524]]}, "definitions": "The barrier for holes is the channel's valence edge less the insulator's, and that for electrons is the insulator's conduction edge less the channel's. By our own rule, the glass's valence edge passes over one filled level for every 20 anions, which in oxides usually puts it 0.2 to 0.7 eV under the highest, and with nitrogen can put it further. Its conduction edge passes over up to as many empty levels that are spread over fewer than ten atoms.", "run_times": ["r²SCAN and HSE06 on the channel's crystal in our DFT code (8 atoms): 227 s on 16 vCPUs (AMD EPYC).", "melt, quench and vibrations of the glass with PET-MAD, 6 runs (97 atoms): 1,862 to 2,019 s each on 4 vCPUs (AMD EPYC).", "r²SCAN relaxation of the glass in our DFT code, 6 runs (97 atoms): 222 to 972 s each on 16 vCPUs (Intel Xeon).", "levels of the glass in our DFT code, once with HSE06 and twice with dielectric-dependent PBE0, 6 runs (97 atoms): 283 to 725 s each on 16 vCPUs (Intel Xeon).", "melt and quench of the insulator on the channel with PET-MAD, 10 runs (224 atoms): 659 to 1,259 s each on 16 vCPUs (AMD EPYC, Intel Xeon).", "r²SCAN relaxation of the stack in our DFT code, 10 runs (224 atoms): 256 to 827 s each on 16 vCPUs (AMD EPYC, Intel Xeon)."]}